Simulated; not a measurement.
{"series": "Exchange of hydroxide, oxide or water for H₄SiO₄, to give Zr(IV) with 1 × silicate, at a net charge of q", "what_changes": "the net charge q, by protons", "about": "These values are gathered from the members' own records, and the series may have further members that aren't given here. A pair of members is compared in the methods that have both. The methods disagree on it if two put it in opposite orders, each by more than any stated margin, and it's otherwise too close to tell if one is within that margin. Signs are counted likewise. A percentage is null where the mean size is within the margin. Agreement between methods doesn't show that they're right.", "quantities": [{"quantity": "log₁₀ K of exchange, with 12 outer waters", "methods_and_checks": ["Single points in def2-TZVPD and SMD water, with any CCSD(T) in a local approximation (DLPNO) and near its basis limit, on B3LYP-D4's structures and vibrations of the lowest forms that a learned potential proposed, at 25 °C. Any CCSD(T) has ωB97M-V's outer waters. All methods share their arrangements, which scatter by about 6 kJ/mol a solute, so small differences between members may be chance. We found too few measured constants of this sort to check it. As a rough guide, this is the check of our binding constants. Against 553 binding constants that were measured, or follow from measured constants, ωB97M-V's values with 12 outer waters were 2.5 powers of ten off on average (50% of their mean size), with a mean error of +1.8."], "members": [{"member": "q = +2", "note": "[Zr(OH)₂(H₂O)₆]²⁺ + H₄SiO₄ ⇌ [Zr(H₃SiO₄)(OH)(H₂O)₆]²⁺ + H₂O.", "ωB97M-V": 3.5, "PBE0-D3(BJ)": 4.2, "r²SCAN-D4": 2.3}, {"member": "q = 0", "note": "[Zr(OH)₄(H₂O)₂] + H₄SiO₄ ⇌ [Zr(H₃SiO₄)(OH)₃(H₂O)₂] + H₂O.", "ωB97M-V": 4.9, "PBE0-D3(BJ)": 5.0, "r²SCAN-D4": 3.8, "CCSD(T)": 5.2}], "agreement": {"margin": 0.5, "all methods": {"on_each_member's_sign": {"agree": 2, "disagree": 0}, "on_each_pair's_order": {"agree": 1, "disagree": 0}}, "PBE0-D3(BJ) against ωB97M-V": {"on_each_member's_sign": {"agree": 2, "disagree": 0}, "on_each_pair's_order": {"agree": 1, "disagree": 0}, "mean_difference": 0.4, "mean_absolute_difference_as_percent_of_the_mean_size": 9.5, "mean_absolute_difference_in_changes_between_members_as_percent_of_their_mean_size": 42.9}, "r²SCAN-D4 against ωB97M-V": {"on_each_member's_sign": {"agree": 2, "disagree": 0}, "on_each_pair's_order": {"agree": 1, "disagree": 0}, "mean_difference": -1.15, "mean_absolute_difference_as_percent_of_the_mean_size": 27.4, "mean_absolute_difference_in_changes_between_members_as_percent_of_their_mean_size": 7.1}}}, {"quantity": "log₁₀ K of exchange, with no outer waters", "methods_and_checks": ["Single points in def2-TZVPD and SMD water, with any CCSD(T) in a local approximation (DLPNO) and near its basis limit, on B3LYP-D4's structures and vibrations of the lowest forms that a learned potential proposed, at 25 °C. Each species' form was chosen by ωB97M-V, allowing for outer waters, and so needn't be its lowest without them, or in another method. We found too few measured constants of this sort to check it. As a rough guide, this is the check of our binding constants. Against 553 binding constants that were measured, or follow from measured constants, ωB97M-V's values with no outer waters were 9.3 powers of ten off on average (185% of their mean size), with a mean error of +9.3."], "members": [{"member": "q = +2", "note": "[Zr(OH)₂(H₂O)₆]²⁺ + H₄SiO₄ ⇌ [Zr(H₃SiO₄)(OH)(H₂O)₆]²⁺ + H₂O.", "ωB97M-V": 2.1, "PBE0-D3(BJ)": 2.5, "r²SCAN-D4": 1.8, "LC-ωPBE-D3(BJ)": 2.8}, {"member": "q = 0", "note": "[Zr(OH)₄(H₂O)₂] + H₄SiO₄ ⇌ [Zr(H₃SiO₄)(OH)₃(H₂O)₂] + H₂O.", "ωB97M-V": 4.4, "PBE0-D3(BJ)": 4.7, "r²SCAN-D4": 4.4, "LC-ωPBE-D3(BJ)": 4.9, "CCSD(T)": 4.7}], "agreement": {"margin": 0.5, "all methods": {"on_each_member's_sign": {"agree": 2, "disagree": 0}, "on_each_pair's_order": {"agree": 1, "disagree": 0}}, "PBE0-D3(BJ) against ωB97M-V": {"on_each_member's_sign": {"agree": 2, "disagree": 0}, "on_each_pair's_order": {"agree": 1, "disagree": 0}, "mean_difference": 0.35, "mean_absolute_difference_as_percent_of_the_mean_size": 10.8, "mean_absolute_difference_in_changes_between_members_as_percent_of_their_mean_size": 4.3}, "r²SCAN-D4 against ωB97M-V": {"on_each_member's_sign": {"agree": 2, "disagree": 0}, "on_each_pair's_order": {"agree": 1, "disagree": 0}, "mean_difference": -0.15, "mean_absolute_difference_as_percent_of_the_mean_size": 4.6, "mean_absolute_difference_in_changes_between_members_as_percent_of_their_mean_size": 13.0}, "LC-ωPBE-D3(BJ) against ωB97M-V": {"on_each_member's_sign": {"agree": 2, "disagree": 0}, "on_each_pair's_order": {"agree": 1, "disagree": 0}, "mean_difference": 0.6, "mean_absolute_difference_as_percent_of_the_mean_size": 18.5, "mean_absolute_difference_in_changes_between_members_as_percent_of_their_mean_size": 8.7}}}, {"quantity": "the product's shortest bond from the centre to that ligand, in Å", "methods_and_checks": ["B3LYP-D4 in C-PCM water, with no outer waters. Each species' form was chosen by ωB97M-V, allowing for outer waters, and so needn't be its lowest without them, or in another method."], "members": [{"member": "q = +2", "note": "In [Zr(H₃SiO₄)(OH)(H₂O)₆]²⁺.", "B3LYP-D4": 2.005}, {"member": "q = 0", "note": "In [Zr(H₃SiO₄)(OH)₃(H₂O)₂].", "B3LYP-D4": 2.064}]}]}